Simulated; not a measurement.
{"formula": "NaSbP2S6", "space_group": "P2_1/c", "property": "refractive index and optical absorption", "method": {"name": "r²SCAN by independent particles, moved to HSE06's gap, without excitons, local fields, phonons or spin–orbit coupling", "program": "dft", "known_error": "In our tests on 54 crystals with direct gaps over 1.2 eV, it missed the refractive index measured below the gap by 3% on average, while Abbe numbers were about a quarter too high, and absorption near the edge was often only half the measured."}, "notes": ["Local fields would lower the index and the absorption most for light polarised perpendicular to its layers. In our tests on four layered semiconductors, that index less the one within the layers was 0.2 to 0.6 too high, so a large birefringence may be half the real one, and a small one many times too small or of the wrong sign. If p, d or f levels of Sb form a band edge, spin–orbit coupling mixes them, which can brighten a weak or forbidden transition, though not one that parity forbids.", "The onsets share the error of HSE06's gap. In our tests on 150 semiconductors to which it gave 1 to 4 eV, HSE06 missed the measured gap by 0.3 eV on average, and was up to about 1 eV too narrow in ionic ones.", "Coordinates of k are in the reciprocal axes of the conventional cell.", "The remaining notes are on the crystal's structure and ground state.", "The gap in r²SCAN is typically 20 to 30% too narrow, by our tests."], "caution": "Some of these results are doubtful; see the notes after them.", "structure": {"cell": {"a": 11.386, "b": 7.312, "c": 11.785, "beta": 109.06}, "sites": [["Na", "4e", 0.0949, 0.1127, 0.3805], ["Sb", "4e", 0.3639, 0.655, 0.6779], ["P", "4e", 0.252, 0.1227, 0.7024], ["P", "4e", 0.2555, 0.5993, 0.3345], ["S", "4e", 0.0776, 0.2108, 0.6334], ["S", "4e", 0.1569, 0.6942, 0.7239], ["S", "4e", 0.1858, 0.502, 0.4562], ["S", "4e", 0.3193, 0.5098, 0.0817], ["S", "4e", 0.3738, 0.192, 0.3043], ["S", "4e", 0.4345, 0.6932, 0.3907]], "relaxed_in": "r²SCAN", "starting_structure": "a calculated one from the Materials Project"}, "values": {"refractive_index_at_long_wavelengths": 2.56, "electronic_permittivity": 6.54, "refractive_index_at_589_nm": 2.77, "refractive_index_at_589_nm_by_polarisation": {"at 54° from c": 2.71, "at 35° from a": 2.77, "along b": 2.84}, "birefringence_at_long_wavelengths": 0.088, "birefringence_at_589_nm": 0.138, "abbe_number": 8.3, "onset_of_direct_absorption_at_1_per_μm_eV": 2.91, "onset_above_band_gap_eV": 0.11, "onset_of_direct_absorption_at_10_per_μm_eV": 3.18, "direct_absorption_at_589_nm_per_μm": 0, "efficiency_of_an_ideal_solar_cell_0.5_μm_thick_by_direct_absorption_percent": 5.3}, "ground_state": {"method": "r²SCAN", "program": "dft", "energy_above_hull_meV_per_atom": 0, "magnetic_order": "none"}, "notes_on_the_results": {"notes": ["Every transition is moved up by 0.48 eV, which makes the least direct gap 2.91 eV, as in HSE06. The band gap in HSE06 is 2.80 eV, and without phonons nothing is absorbed between the two.", "The transition across r²SCAN's least direct gap, at a point near k = (0.45, 0.37, 0), is weak: its Kane energy 2|p|²/m is 0.16 eV, as a mean over polarisations. The first transition at that point whose mean Kane energy is 1 eV or more lies 0.59 eV higher.", "The polarisations' onsets lie close together: their spread, from where one reaches 1 per μm to where all do, is 0.06 eV.", "Up to 10 eV, the mean ε₂, smoothed by 0.1 eV, has peaks of 9.2 at 4.9 eV and 6.8 at 8.5 eV.", "Sunlight (AM1.5G) offers 3.1 mA/cm² above the band gap of 2.80 eV, of which a film 500 nm thick on a mirror, with no reflection at its front, absorbs 2.3 by direct transitions. With only the radiative loss of a perfect absorber with that gap, a film's efficiency would be 5.3%.", "Spin–orbit coupling, which is left out, narrows the least direct gap by 0.06 eV, and may move the onsets by as much."]}, "run_times": {"this_property": ["HSE06 single point with band energies (40 atoms, 9 k-points, bands at 10 k-points): 46 s on 32 vCPUs (AMD EPYC).", "r²SCAN single point with independent-particle optics (40 atoms, 24 k-points, 12-point k-mesh for the optics, 311 bands, k·p interpolation between the k-points): 59 s on 16 vCPUs (AMD EPYC).", "r²SCAN single point with independent-particle optics (40 atoms, 24 k-points, 1 k-point for the optics, 67 empty bands): 45 s on 16 vCPUs (AMD EPYC).", "Together these used 52 vCPU-minutes."]}}